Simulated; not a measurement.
{"formula": "Ca5LaAu6", "space_group": "Cmmm", "property": "orbital make-up of the electronic states", "method": {"name": "r²SCAN, with Löwdin's projections of the states", "program": "our DFT code", "known_error": "In our tests on 61 crystals, our DFT code and VASP agreed within 0.05 eV on a centre and 1 point on a share nine times in ten, but another choice of orbitals often changes a share by 10 to 60% of itself, and typically moves a centre by 0.1 eV, or by 0.3 for an early metal's d and 0.7 for a metal's p."}, "notes": ["Our DFT code projects the states on free atoms' orbitals, made orthogonal by Löwdin's method, and our own script averages over energy, so counts and shares are approximate.", "A shell's centre is the mean energy of the middle 80% of its filled states, over all its element's atoms, and its marks are the means around their 10% and 90% points. Its count includes its share of the bonds, so a formally empty shell has one too.", "Energies are from the Fermi level, and states are counted down to −12 eV, or −17 for La 5d. A shell may have gaps between its marks, so its centre is a mean and needn't be a level. Weight in a distant band can pull a mark far out, and the centre too.", "Densities of states are of both spins, and are converged to about 5%, except beside narrow peaks and in dips. Those at the Fermi level are averaged over about 0.1 eV, so beside a steep edge they take in its tail.", "The empty d shell of Ca is projected on for the shares, and not for the counts.", "The d shells of Ca and La are wide enough to take in part of the neighbours' states, so their weight in the filled states and at the Fermi level can be too high.", "The f shell of La is empty in the free atom, so its count is mixed in from other states, and its weight in the filled states and at the Fermi level depends much on the projection.", "These states are calculated without spin–orbit coupling, which would split Au 5d."], "caution": "Some of these results are doubtful; see the notes after them.", "values": {"filled_shells": {"La 5d": {"electrons_per_atom": 2.8, "centre_eV": -2.44, "lower_mark_eV": -5.4, "upper_mark_eV": -0.2}, "La 4f": {"electrons_per_atom": 0.2, "centre_eV": -2.59, "lower_mark_eV": -5.1, "upper_mark_eV": -0.1}, "Au 5d": {"electrons_per_atom": 9.8, "centre_eV": -4.75, "lower_mark_eV": -5.3, "upper_mark_eV": -4.1}}, "states_at_the_fermi_level_per_eV_per_atom": 0.65, "mean_states_per_eV_per_atom_in_ranges_from_the_fermi_level": {"−1.5 to 0 eV": 0.36, "−0.3 to 0 eV": 0.62, "0 to 0.3 eV": 0.64, "0 to 1.5 eV": 0.58}, "shares_at_the_fermi_level_percent": {"Ca 3d": 35, "La 5d": 17, "Au 5d": 5, "La 4f": 2, "the rest": 42}, "states_at_the_fermi_level_per_eV_per_atom_of_its_element": {"Ca 3d": 0.54, "La 5d": 1.31, "La 4f": 0.14, "Au 5d": 0.063}}, "structure": {"cell": {"a": 5.159, "b": 15.437, "c": 7.245}, "sites": [["Ca", "2a", 0, 0, 0], ["Ca", "4i", 0, 0.3337, 0], ["Ca", "4j", 0, 0.3296, 0.5], ["La", "2d", 0, 0, 0.5], ["Au", "4l", 0, 0.5, 0.2511], ["Au", "8n", 0, 0.166, 0.2463]], "relaxed_in": "r²SCAN", "starting_structure": "a calculated one from the Alexandria database"}, "ground_state": {"method": "r²SCAN", "program": "our DFT code", "energy_above_hull_meV_per_atom": 34, "magnetic_order": "none"}, "notes_on_the_results": {"notes": ["Within 1.5 eV of the Fermi level the density of states, per eV and atom and averaged over about 0.1 eV, is highest (0.74) at the upper end of that range. Within 1.5 eV of the Fermi level it is lowest (0.11) at the lower end of that range.", "The rest of the states lies in shells that aren't named, such as most elements' outer s, or in no orbital, as between the atoms. At the Fermi level it is so large that the named shells are a poor description. Most metals' empty p shells aren't projected on, so their neighbours' counts and shares take in part of that weight."]}, "run_times": {"this_property": ["Our DFT code, r²SCAN single point with density of states, 2 runs (12 atoms, 245 k-points, 1,764-point k-mesh for the density of states): 50 to 52 s each on 16 vCPUs (AMD EPYC).", "Of these, the runs added for the analysis of the shells (methods run: r²SCAN) used 13 vCPU-minutes.", "Of these, the runs added for the analysis of the Fermi level (methods run: r²SCAN) used 14 vCPU-minutes.", "A calculation may also rest on runs that weren't added for it."]}}